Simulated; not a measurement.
{"formula": "Mg4In3Sn", "space_group": "Pmma", "property": "optical response and colour of a metal", "method": {"name": "r²SCAN", "program": "dft", "known_error": "In our tests on 21 metals, its reflectance near 633 nm missed the measured one by 4 percentage points in the median, but by 19 to 28 in copper, TiN and AuAl₂, and in an earlier test by 38 in VN."}, "notes": ["The spectrum is that of independent particles, without local fields or spin–orbit coupling. The free electrons' damping isn't calculated, but taken as 0.1 eV. The transitions between bands are smeared by 0.1 eV, and their lifetimes, which would smooth peaks and dips, are left out.", "A reflectance is a flat surface's at normal incidence, and the colour is that of its mirror reflection in daylight. They and ε are means over polarisations. The film is free-standing and has that mean ε, and the sunlight is AM1.5G. The sphere is far smaller than the wavelength, and a value for a range is a mean over photon energy. The dip is the lowest clear local minimum from 390 to 750 nm, and its place is only rough.", "The lowest plasmon is taken as the first energy at which ε₁ rises through zero with an ε₂ under 2, or under 5 if that zero is sharp. The strongest peak of energy loss can lie far higher. Over 8 eV ε₁ often grazes zero, so the plasmon can be many eV wide, and another zero could have counted. Its energy hasn't been tested against measurement."], "structure": {"cell": {"a": 10.477, "b": 6.547, "c": 5.358}, "sites": [["Mg", "4g", 0, 0.249, 0], ["Mg", "4k", 0.25, 0.2496, 0.3645], ["In", "2c", 0, 0, 0.5], ["In", "2e", 0.25, 0, 0.8691], ["In", "2f", 0.25, 0.5, 0.8719], ["Sn", "2d", 0, 0.5, 0.5]], "relaxed_in": "r²SCAN", "starting_structure": "a calculated one from the Alexandria database"}, "values": {"unscreened_plasma_energy_of_free_electrons_eV": 7.19, "least_unscreened_plasma_energy_over_polarisations_eV": 6.53, "polarisation_of_plasmon_and_onset": "along b", "lowest_plasmon_eV": 11.82, "interband_onset_eV": null, "reflectance_percent": {"450 nm": 84, "550 nm": 79, "633 nm": 80, "650 nm": 80}, "permittivity_at_633_nm": {"ε1": -27, "ε2": 21}, "dip_in_reflectance": {"wavelength_nm": 570, "reflectance_percent": 78}, "interband_ε2": {"0.5 eV": 166, "0.75 eV": 91, "1 eV": 48, "1.25 eV": 35, "1.5 eV": 25, "2 eV": 20, "3 eV": 7.2, "5 eV": 1.3}, "plasmonic_quality_−ε1/ε2_at_633_nm": 1.2, "colour_CIELAB": {"L*": 91, "a*": 1, "b*": -3, "C*": 3}, "sunlight_absorbed_by_an_opaque_piece_percent": 15, "daylight_through_a_10_nm_film_percent": 14, "width_of_hyperbolic_range_eV": 0.0, "absorption_of_a_small_sphere_in_water_um2_per_um3": {"400 to 700 nm": 6.5, "700 to 1350 nm": 1.5}, "mean_interband_ε2_from_800_to_2500_nm": 65}, "ground_state": {"method": "r²SCAN", "program": "dft", "energy_above_hull_meV_per_atom": 61, "magnetic_order": "none"}, "notes_on_the_results": {"notes": ["The free electrons' plasma energy is 7.19 eV (7.4 along a, 7.6 along b and 6.5 along c). The plasmon is given for light polarised along b, where the crystal conducts best. With the transitions between bands, the lowest plasmon lies at 11.82 eV, where that polarisation's ε₁ rises through zero and ε₂, with the free electrons' part, is 0.09.", "For light polarised along b, the ε₂ of the transitions between bands is already over 1 at 0.3 eV, the lowest energy that is looked at, so no onset is given. A clear window, in which it stays under 1 just above the plasmon, is looked for only where the plasmon lies under 5 eV.", "At 633 nm, depending on the polarisation, it reflects 84% along a, 75% along b and 80% along c, a contrast of 9 points.", "The absorption of a small sphere of it in water has no strong, clear peak between 0.5 and 5 eV, but rises to 90 μm² per μm³ by 5 eV. The sphere's plasmon needs ε₁ near −3.5 and a small ε₂."]}, "run_times": {"this_property": ["r²SCAN single point with independent-particle optics (16 atoms, 180 k-points, 90-point k-mesh for the optics, 199 bands, k·p interpolation between the k-points): 73 s on 16 vCPUs (AMD EPYC)."]}}